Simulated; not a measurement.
{"title": "A matched pair for the selective deposition of Ru: Ru(tmm)(CO)₃, with OctPO₃H₂ as the inhibitor, on Ru(0001) and on SiO₂", "precursor": "Ru(tmm)(CO)₃ [tricarbonyl(trimethylenemethane)ruthenium]", "inhibitor": "OctPO₃H₂ [octylphosphonic acid]", "co-reactant": "H₂ [hydrogen]", "series": ["Selective deposition: Ru(tmm)(CO)₃ [tricarbonyl(trimethylenemethane)ruthenium], after each inhibitor, on two surfaces. The first is bare Ru(0001), and the second is amorphous SiO₂ with 4.1 OH per nm²"], "method": "Plane-wave PAW DFT, on periodic slabs. Learned potentials quenched any glass and proposed the poses and paths, and r²SCAN+rVV10 refined the lowest, so it gives the structures, bond lengths and charges. The other functionals' energies are single points on those structures, with hybrids only where the slab has a gap. A lower pose or path may exist, and only a few sorts of first reaction were searched. On a layer those were up to three sorts at what is left of the surface, and one attack on the inhibitor.", "known_errors": "Such calculations failed our test of whether they predict a measured selectivity. A kinetic rule, which we fixed beforehand, turned their energies into a call of growth on one surface, on the other, or with no selectivity. It was right for 22 of 50 published cases (44%), where always saying “no selectivity” is right for 25. Of the 25 selective cases it got 6 and had 3 backwards, and it called 9 of the other 25 selective. Where all the functionals agreed it was right for 19 of 38. On 24 further cases it got 11, as does that same guess. This tests the slabs, the energies and that rule together, and says nothing of any one energy's accuracy. The simpler comparisons of rates that are given here weren't tested themselves, and neither they nor the methods' agreement should be read as a forecast of whether or where a film grows. Each surface is one small, ideal patch, which is taken to stay as it is. A rate is that of the most reactive site that was found, however scarce, so a face with few such sites can seem as reactive as one with many. Steps, grain boundaries, dirt, later reactions, the precursor's decomposition in the gas and the growth of nuclei are left out, so a ratio of first steps' rates isn't a film's selectivity. This method's transition states missed our check against measurements: r²SCAN+rVV10 put 18 of 19, mostly of small molecules on silicon and metals, lower against the gas than experiments do, and was off by 0.38 eV on average (76% of their mean size, or 3.7 decades in a rate at 250 °C), and rev-vdW-DF2 by 0.30 eV (59%). A second check judged r²SCAN+rVV10's mean errors by pass marks that we fixed beforehand. Its measurements are mostly of small molecules, and its desorptions mostly of weakly bound ones, near 200 K. The 55 free-energy barriers to desorption from metals were 22% off, mostly too high, which passes, but is no better than guessing one value for all (rev-vdW-DF2 was 30% off, mostly too low, and misses). Without Au and Ag r²SCAN+rVV10's error is 32%, which would miss. The 31 on bare oxides and graphite were 18% off, which passes (rev-vdW-DF2 was 29% off, and misses). The 20 prefactors of desorption were 1.5 decades off, mostly too high, which only just passes, but is no better than guessing one value for all. The 16 free-energy barriers to a first reaction on metals were 26% off, mostly too low, which misses (rev-vdW-DF2 was 26% off, mostly too low, and misses). The 14 free-energy barriers to a layer's decomposition on metals were 51% off, mostly too high, which misses, and is no better than guessing one value for all (rev-vdW-DF2 was 50% off, and misses). The worst was four times too high, in a perfect layer that left its fragments no free site, and 3 more layers gave no value. The 10 chances that a precursor reacts at a collision were 4.2 decades off, too high in 8, which misses, and is no better than guessing one value for all (rev-vdW-DF2 was 4.0 decades off, too high in 8, and misses). About half of those references are our estimates from the dose that saturates a face, whereas the calculation is for its best site. The 12 chances that H₂ or CH₄ reacts at a collision with a metal were 1.6 decades off, too high in 12, which passes (rev-vdW-DF2 was 1.0 decades off, too high in 10, and passes). The 43 full layers' densities were 27% off, which misses. On metals the outcome was right for 42 of 43 molecules that react on heating, and 18 of 27 that leave whole, which misses. Another 5 of its slowest cases hadn't ended. No rate was checked for a precursor of Mo, Ru or Hf, on a native oxide, or for any precursor on a layer. The SiO₂ slab isn't in its lowest form. The values here count from the slab as it was prepared, unless they say otherwise.", "definitions": "Energies are electronic ones, in eV, with no zero-point term. A binding energy, a top and a reaction energy count from the surface and the molecule apart, and are negative where they lie lower. A reaction's top is its highest saddle, or what stands in for one, and its products may lie higher still. Its barrier is that top above the whole molecule's bound state, as it's given. No barrier was searched between that state and the gas or a path's start, so the desorption barrier is taken as the binding's size. A reaction's values are those of the site where its path was followed, and its product may lie lower at another. A table of the fastest reaction's rates takes each method's own fastest at each temperature. But on a layer each reaction's way in from the gas was followed too, and gives the top where it's the harder step. A layer's loss counts from the intact layer, with any co-reactant apart. It's that of one of the better-held molecules, so a weaker one may go sooner, and the last ones later. A method that has no value for it is given r²SCAN+rVV10's in the fates. Those and the uptakes are a freshly dosed layer's, before any co-reactant. A star marks what is bound to the surface, and ·H a molecule or ligand that has taken up a hydrogen.", "rates": {"about": "Rates are by transition-state theory, from each named method's energies on r²SCAN+rVV10's structures, with a value for each temperature. The spread is the range of the methods' logarithms. rev-vdW-DF2 and optB88-vdW are close kin, so their agreement shows little. Gases are ideal, with their translation, rigid rotation, symmetry number and spin. Calculated vibrations are r²SCAN+rVV10's harmonic ones, of the whole molecule and of the surface's light atoms that it engages. A small imaginary one counts as real, and any under 50 cm⁻¹ is raised to that. Estimated vibrations come from a rule of ours, which turns a gas's rigid motions into soft vibrations and is fitted to calculated ones, so their prefactors are only typical ones. On 919 calculated states, most of them outside that fit, it misses the free energy's thermal part by 12% on average (about 13-fold in a rate at 280 °C), and by far more with bulky ligands, so it's shifted to match a like calculated state where there is one. For a bulky precursor that is bonded or reacting on an insulator's layer, that shift instead comes from fits of ours to how tightly its structure is held, made on about 4,000 calculated states. With each face left out in turn, they miss those states' thermal part by 5% on average (about threefold in a rate at 250 °C). They're less sure in the most crowded states, and at a top that is no saddle. On a conductor's layer the same fits are used, and are less sure, since they were made on insulators. They're corrected there by half of their mean miss on the clean face, for that precursor or else for others. Every site is taken to cover 0.2 nm², to match the calculated one, to ignore its neighbours and to trap each molecule that strikes it while it's empty. Desorption follows from that by detailed balance. “At once” marks a constant over kT/h, about 10¹³ s⁻¹, where this theory fails and no spread is given. A reaction's rate is how fast an unreacted site is converted for good, if that were its only reaction. A product can fall back until its by-product leaves, or until a further step uses it up, which is assumed to take a second. Only the time that a site spends unreacted is counted, so a rate can exceed that step's. A layer's group that leaves as a molecule counts as lost only once it's in the gas. An H atom that splits off an arriving molecule on a metal is assumed not to return. The rate includes the wait for a molecule, so it can't exceed the collisions, and methods that all reach that limit may still differ on the barrier. Tunnelling, other conformers and a weakly bound molecule's free gliding are left out, so the spread isn't the whole error. These are single steps on an ideal face, and not rates of growth.", "celsius": [150, 250, 350], "pressures_Pa": {"precursor": 10, "inhibitor": 100, "co-reactant": 100}}, "surfaces": {"Ru(0001)": {"is": "bare Ru(0001)", "work_function_eV": {"r²SCAN+rVV10": 5.15}}, "SiO₂": {"is": "amorphous SiO₂ with 4.1 OH per nm²", "note": "This is one patch of 1.5 nm² of one glass, whose sites differ from each other and from other patches'. It has strained small rings, and hollows about 5 Å deep.", "its_form_here": "These are the values of another form of the surface, 0.02 eV below the prepared one in r²SCAN+rVV10, to which it relaxed once a molecule was taken off.", "slab's_band_edges_from_the_vacuum_eV": {"r²SCAN+rVV10": {"highest_filled": -7.92, "lowest_empty": -1.73}, "HSE06-D3(BJ)": {"highest_filled": -8.86, "lowest_empty": -1.55}}}}, "precursor_on_the_clean_surfaces": {"Ru(0001)": {"cell": "1.01 nm², 64 atoms before the gas, 3×3 k-points and 540 eV", "doubts": ["Some of these results are doubtful; see the notes after them."], "whole_molecule": {"held_by": "10 bonds between its C and the face's Ru, 3 bonds between its Ru and the face's Ru and 1 bond between its O and the face's Ru", "shortest_distances_Å": {"its C to the face's Ru": 2.0, "its Ru to the face's Ru": 2.66, "its O to the face's Ru": 2.19}, "its_most_stretched_bond": "Ru–C, by 61%", "bader_charge_of_the_bound_molecule_e": -1.39, "binding_energy_eV": {"r²SCAN+rVV10": -4.17, "rev-vdW-DF2": -3.54}, "vibrations": "calculated", "desorption": {"log10_prefactor_per_second_at_250_C": 18.9, "log10_rate_constant_per_second": {"r²SCAN+rVV10": [-32.3, -22.5, -15.8], "rev-vdW-DF2": [-24.7, -16.3, -10.7], "optB88-vdW": [-20.7, -13.1, -8.0], "spread": [11.6, 9.4, 7.8]}}}, "fastest_reaction_by_r²SCAN+rVV10_at_250_C": {"equation": "Ru(tmm)(CO)₃ → C₇H₅O₃Ru* + H*, by C–H scission", "doubts": ["Its top is the highest structure on the lowest way through all that DFT's search calculated, and may be no true saddle.", "Some of these results are doubtful; see the notes after them."], "sort": "scission of one of its C–H bonds", "lengths_at_its_top_Å": {"C–H, parting": 1.57}, "bader_charge_of_the_gas's_atoms_at_its_end_e": -1.74, "reaction_energy_eV": {"r²SCAN+rVV10": -4.55, "rev-vdW-DF2": -3.88, "optB88-vdW": -3.49, "spread": "1.06 eV (23%)"}, "vibrations": "calculated", "log10_prefactor_per_second_at_250_C": 13.1, "notes_on_the_results": {"doubts": ["An approximate top stands in for its transition state, so its rate is rough."]}}, "other_reactions": [{"equation": "Ru(tmm)(CO)₃ → Ru(tmm)(CO)₂* + CO*", "doubts": ["Some of these results are doubtful; see the notes after them."], "r²SCAN+rVV10": {"reaction_energy_eV": -4.26}, "notes_on_the_results": {"doubts": ["At 250 °C its product mostly falls back.", "Its top has no imaginary vibration among the atoms that were moved, so it's very flat, or needs more of the face to move.", "Its reaction energy is that of a lower form of the product, to which no way was calculated."]}}], "notes_on_the_results": {"doubts": ["The bound molecule has a bond far longer than in the gas (Ru–C, by 61%), so it's only loosely called whole. Its binding, and the barriers that count from it, are those of a molecule that has already opened or partly come apart."]}}, "SiO₂": {"whole_molecule": {"held_by": "1 hydrogen bond between its O and the face's H", "shortest_distances_Å": {"its O to the face's H": 2.04}, "bader_charge_of_the_bound_molecule_e": 0.04, "binding_energy_eV": {"r²SCAN+rVV10": -0.86, "rev-vdW-DF2": -0.73, "optB88-vdW": -1.06, "HSE06-D3(BJ)": -0.93, "ωB97M-V": -0.89, "spread": "0.33 eV (38%)"}, "vibrations": "calculated", "desorption": {"log10_prefactor_per_second_at_250_C": 17.6, "log10_rate_constant_per_second": {"r²SCAN+rVV10": [8.8, 10.5, 11.6], "rev-vdW-DF2": [10.3, 11.7, 12.7], "optB88-vdW": [6.3, 8.5, 9.9], "HSE06-D3(BJ)": [7.9, 9.8, 11.0], "ωB97M-V": [8.4, 10.2, 11.4], "spread": [4.0, 2.8]}}}, "fastest_reaction_by_r²SCAN+rVV10_at_250_C": {"equation": "O–H* + Ru(tmm)(CO)₃ → O–Ru(CO)₃(tmm·H)*", "doubts": ["Some of these results are doubtful; see the notes after them."], "sort": "addition of the face's O–H to its tmm ligand and its Ru", "lengths_at_its_top_Å": {"O–H, parting": 1.51, "H–C, forming": 1.3, "Ru–O, forming": 3.41}, "bader_charge_of_the_gas's_atoms_at_its_end_e": 0.73, "reaction_energy_eV": {"r²SCAN+rVV10": -1.23, "rev-vdW-DF2": -1.05, "optB88-vdW": -1.39, "HSE06-D3(BJ)": -1.19, "ωB97M-V": -1.33, "spread": "0.34 eV (28%)"}, "vibrations": "calculated", "log10_prefactor_per_second_at_250_C": 12.0, "notes_on_the_results": {"doubts": ["By r²SCAN+rVV10 at 250 °C its product mostly falls back, so its rate rests on the assumed further step, and would be higher if that is quicker.", "Its reaction energy is that of a lower form of the product, to which no way was calculated."]}}, "other_reactions": [{"equation": "Ru(tmm)(CO)₃ → Ru(tmm)(CO)₂* + CO", "doubts": ["Some of these results are doubtful; see the notes after them."], "r²SCAN+rVV10": {"reaction_energy_with_the_by_product_in_the_gas_eV": 0.93}, "notes_on_the_results": {"doubts": ["Its saddle is very loose, or another motion's."]}}]}}, "inhibitor_on_the_clean_surfaces": {"Ru(0001)": {"cell": "1.57 nm², 100 atoms before the gas, 3×3 k-points and 540 eV", "doubts": ["Some of these results are doubtful; see the notes after them."], "whole_molecule": {"held_by": "1 bond between its O and the face's Ru", "shortest_distances_Å": {"its O to the face's Ru": 2.14}, "its_most_stretched_bond": "O–H, by 3%", "bader_charge_of_the_bound_molecule_e": -0.1, "binding_energy_eV": {"r²SCAN+rVV10": -2.33, "rev-vdW-DF2": -1.88, "optB88-vdW": -2.06, "spread": "0.45 eV (19%)"}, "vibrations": "calculated", "desorption": {"log10_prefactor_per_second_at_250_C": 20.3, "log10_rate_constant_per_second": {"r²SCAN+rVV10": [-7.8, 1.2], "rev-vdW-DF2": [-2.5, 1.9, 4.9], "optB88-vdW": [-4.6, 0.2, 3.4]}}}, "fastest_reaction_by_r²SCAN+rVV10_at_250_C": {"equation": "OctPO₃H₂ → C₈H₁₈O₃P* + H*, by O–H scission", "doubts": ["Some of these results are doubtful; see the notes after them."], "sort": "scission of its O–H bond", "lengths_at_its_top_Å": {"O–H, parting": 1.24}, "bader_charge_of_the_gas's_atoms_at_its_end_e": -0.94, "reaction_energy_eV": {"r²SCAN+rVV10": -3.31, "rev-vdW-DF2": -2.7, "optB88-vdW": -2.87, "spread": "0.61 eV (18%)"}, "vibrations": "calculated", "log10_prefactor_per_second_at_250_C": 12.9, "notes_on_the_results": {"doubts": ["On its path the molecule comes near its periodic image, so the values include that contact."]}}, "other_reactions": [{"equation": "OctPO₃H₂ → C₈H₁₈O₃P* + H*, by C–H scission", "doubts": ["Some of these results are doubtful; see the notes after them."], "r²SCAN+rVV10": {"reaction_energy_eV": -2.84}, "notes_on_the_results": {"doubts": ["On its path the molecule comes near its periodic image, so the values include that contact.", "Its reaction energy is that of a lower form of the product, to which no way was calculated."]}}], "notes_on_the_results": {"doubts": ["The bound molecule comes within 2.5 Å of its periodic image, so its energy includes that contact."]}}, "SiO₂": {"cell": "2.90 nm², 202 atoms before the gas, 1×1 k-points and 540 eV", "whole_molecule": {"held_by": "2 hydrogen bonds between its O and the face's H and 2 hydrogen bonds between its H and the face's O", "shortest_distances_Å": {"its O to the face's H": 1.68, "its H to the face's O": 1.87}, "bader_charge_of_the_bound_molecule_e": 0.05, "binding_energy_eV": {"r²SCAN+rVV10": -1.79, "rev-vdW-DF2": -1.69, "optB88-vdW": -2.03, "HSE06-D3(BJ)": -1.92, "ωB97M-V": -1.79, "spread": "0.34 eV (19%)"}, "vibrations": "calculated", "desorption": {"log10_prefactor_per_second_at_250_C": 21.3, "log10_rate_constant_per_second": {"r²SCAN+rVV10": [0.9, 4.8, 7.4], "rev-vdW-DF2": [2.1, 5.8, 8.3], "optB88-vdW": [-1.9, 2.5, 5.5], "HSE06-D3(BJ)": [-0.6, 3.6, 6.4], "ωB97M-V": [1.0, 4.9, 7.5], "spread": [4.0, 3.3, 2.8]}}}, "fastest_reaction_by_r²SCAN+rVV10_at_250_C": {"equation": "OH* + OctPO₃H₂ → C₈H₁₈O₃P* + H₂O", "sort": "condensation of its O–H with the face's O–H group", "lengths_at_its_top_Å": {"O–H, parting": 1.23, "Si–O, parting": 1.77, "H–O, forming": 1.17, "Si–O, forming": 1.81}, "reaction_energy_with_the_by_product_in_the_gas_eV": {"r²SCAN+rVV10": -1.22, "rev-vdW-DF2": -1.11, "optB88-vdW": -1.35, "HSE06-D3(BJ)": -1.31, "ωB97M-V": -1.23, "spread": "0.24 eV (20%)"}, "desorption_barrier_of_the_by_product_eV": {"r²SCAN+rVV10": 0.29, "rev-vdW-DF2": 0.12, "optB88-vdW": 0.2, "HSE06-D3(BJ)": 0.09, "ωB97M-V": 0.27, "spread": "0.20 eV (69%)"}, "vibrations": "calculated and estimated", "log10_prefactor_per_second_at_250_C": 11.8}, "other_reactions": [{"equation": "OctPO₃H₂ → C₈H₁₈O₃P* + H*, by O–H scission, opening one of the face's Si–O bonds", "r²SCAN+rVV10": {"reaction_energy_eV": -1.97}, "notes_on_the_results": {"doubts": ["At 250 °C its product mostly falls back.", "A path with a saddle 0.17 eV lower was passed over, for its poorer product or its other stages."]}}]}}, "inhibitor_layers": {"Ru(0001)": {"form": "a layer of PC₈H₁₈O₃ from OctPO₃H₂, held by O–Ru bonds (OctPO₃H₂ → PC₈H₁₈O₃* + ½ H₂)", "molecules_in_the_cell": 9, "molecules_per_nm2": 5.7, "height_Å": 14.0, "bonds_to_the_face": {"O–Ru": {"mean_Å": 2.17}}, "share_of_the_face_hidden_from_above": 1.0, "widest_opening_from_above_Å": 0.0, "widest_opening_with_one_missing_Å": 0.5, "energy_of_adding_the_first_eV": {"r²SCAN+rVV10": -2.76, "rev-vdW-DF2": -2.24, "optB88-vdW": -2.45, "spread": "0.52 eV (19%)"}, "loss_by_heat": {"equation": "3 PC₈H₁₈O₃* → P₂C₁₆H₃₅O₅* + PC₈H₁₇O₃* + H₂O*", "doubts": ["An acid's layer on a metal may also decompose by C–H scission, which wasn't searched, and so may go far sooner than this.", "Some of these results are doubtful; see the notes after them."], "reaction_energy_eV": {"r²SCAN+rVV10": 0.81, "rev-vdW-DF2": 0.71, "optB88-vdW": 0.69, "spread": "0.12 eV (15%)"}, "vibrations": "calculated and estimated", "log10_rate_of_crossing_its_top_per_molecule_per_second": {"r²SCAN+rVV10": [-4.5, -1.1, 1.3], "rev-vdW-DF2": [-1.8, 1.1, 3.1], "optB88-vdW": [-1.7, 1.2, 3.1], "spread": [2.8, 2.3, 1.8]}, "notes_on_the_results": {"doubts": ["By r²SCAN+rVV10 at 250 °C its product mostly falls back, so its rate of crossing is an upper limit on its decomposing by this path.", "Bonds changed as its surface was relaxed, so that may differ from its description.", "Bonds other than its own changed too, and the energies include that.", "In 3 PC₈H₁₈O₃* → P₂C₁₆H₃₅O₅* + PC₈H₁₇O₃* + H₂O* nothing was followed to the gas. Its products lie where the path ended, which may be far above their lowest places. So the molecule may decompose nearly as fast as it crosses that top."]}}, "loss_by_H₂": {"equation": "C₈H₁₈O₃P* + H₂ → OctPO₃H₂ + H* (one of its paths)", "doubts": ["Some of these results are doubtful; see the notes after them."], "note": "In r²SCAN+rVV10 its top is crossed far faster than this, and the rate is set by the escape of what leaves.", "reaction_energy_with_the_by_product_in_the_gas_eV": {"r²SCAN+rVV10": 2.97, "rev-vdW-DF2": 2.23, "optB88-vdW": 2.9, "spread": "0.74 eV (25%)"}, "vibrations": "calculated", "log10_rate_per_molecule_per_second": {"rev-vdW-DF2": [-12.9, -7.6, -4.0], "optB88-vdW": [-14.0, -9.4]}, "notes_on_the_results": {"doubts": ["Another proposed path, which might be lower, came to nothing in DFT.", "This is of H₂'s binding. The face has rearranged under the bound molecule, in that 1 of its Ru–O bonds parted. The binding includes that, and no barrier to it was searched for.", "This is of H₂'s binding. The bound molecule has a bond far longer than in the gas (H–H, by 23%), so it's only loosely called whole."]}}}, "SiO₂": {"form": "a layer of PC₈H₁₈O₃ from OctPO₃H₂, held by O–Si bonds, in place of some of the face's OH (OctPO₃H₂ + OH* → PC₈H₁₈O₃* + H₂O)", "molecules_in_the_cell": 6, "molecules_per_nm2": 4.1, "height_Å": 9.7, "bonds_to_the_face": {"O–Si": {"for_each_molecule": 1.2, "mean_Å": 1.67}}, "share_of_the_face_hidden_from_above": 1.0, "widest_opening_from_above_Å": 0.2, "widest_opening_with_one_missing_Å": 0.7, "energy_of_adding_the_first_eV": {"r²SCAN+rVV10": -1.18, "rev-vdW-DF2": -1.12, "optB88-vdW": -1.49, "HSE06-D3(BJ)": -1.34, "ωB97M-V": -1.28, "spread": "0.37 eV (31%)"}, "loss_by_H₂": {"equation": "C₈H₁₈O₃P* + H₂ → OctPO₃H₂ + H* (one of its paths)", "doubts": ["Some of these results are doubtful; see the notes after them."], "reaction_energy_with_the_by_product_in_the_gas_eV": {"r²SCAN+rVV10": 2.44, "rev-vdW-DF2": 1.98, "optB88-vdW": 2.52, "HSE06-D3(BJ)": 2.2, "ωB97M-V": 2.55, "spread": "0.57 eV (23%)"}, "vibrations": "calculated and estimated", "log10_rate_per_molecule_per_second": {"r²SCAN+rVV10": [-16.8, -11.0, -7.8], "rev-vdW-DF2": [-11.3, -7.8, -5.9], "optB88-vdW": [-17.7, -11.7, -7.7], "HSE06-D3(BJ)": [-13.9, -9.0, -6.6], "ωB97M-V": [-18.1, -12.2, -9.1], "spread": [6.8, 4.4]}, "notes_on_the_results": {"doubts": ["The layer is crowded, in that its weakest molecule gains 0.4 eV less than a lone one in r²SCAN+rVV10. Any one molecule's loss can relieve that, so a fast loss may only thin the layer."]}}}}, "precursor_on_a_full_layer": {"Ru(0001)": {"note": "These take the layer as given, though r²SCAN+rVV10 doesn't show it to stay at 350 °C.", "cell": "1.57 nm², with 370 atoms in the slab and its layer, 2×2 k-points and a cutoff of 540 eV", "whole_molecule": {"held_by": "no bond or hydrogen bond, going by distances", "shortest_distances_Å": {"its C to an inhibitor's H": 2.72}, "height_of_its_Ru_above_the_undisturbed_layer's_highest_heavy_atom_Å": 2.9, "bader_charge_of_the_bound_molecule_e": -0.01, "binding_energy_eV": {"rev-vdW-DF2": -0.3, "optB88-vdW": -0.47}, "vibrations": "estimated", "desorption": {"log10_rate_constant_per_second": {"r²SCAN+rVV10": ["at once", "at once", "at once"], "rev-vdW-DF2": ["at once", "at once", "at once"], "optB88-vdW": ["at once", "at once", "at once"]}}}}, "SiO₂": {"not_searched": ["The layer leaves no site for addition of the face's O–H to its tmm ligand and its Ru."], "whole_molecule": {"held_by": "no bond or hydrogen bond, going by distances", "shortest_distances_Å": {"its H to an inhibitor's H": 2.28}, "height_of_its_Ru_above_the_undisturbed_layer's_highest_heavy_atom_Å": 0.0, "bader_charge_of_the_bound_molecule_e": -0.01, "binding_energy_eV": {"r²SCAN+rVV10": -0.59, "rev-vdW-DF2": -0.5, "optB88-vdW": -0.78, "HSE06-D3(BJ)": -0.55, "ωB97M-V": -0.66, "spread": "0.28 eV (47%)"}, "vibrations": "estimated", "desorption": {"log10_prefactor_per_second_at_250_C": 17.6, "log10_rate_constant_per_second": {"r²SCAN+rVV10": [11.9, 13.0, "at once"], "rev-vdW-DF2": [12.9, "at once", "at once"], "optB88-vdW": [9.6, 11.1, 12.2], "HSE06-D3(BJ)": [12.3, "at once", "at once"], "ωB97M-V": [11.0, 12.3, 13.1], "spread": [3.3, null, null]}}}}}, "precursor_on_a_layer_with_one_molecule_missing": {"Ru(0001)": {"note": "These take the layer as given, though r²SCAN+rVV10 doesn't show it to stay at 350 °C.", "cell": "1.57 nm², with 340 atoms in the slab and its layer, 2×2 k-points and a cutoff of 540 eV", "whole_molecule": {"held_by": "no bond or hydrogen bond, going by distances", "shortest_distances_Å": {"its H to an inhibitor's H": 2.08}, "height_of_its_Ru_above_the_undisturbed_layer's_highest_heavy_atom_Å": 0.1, "bader_charge_of_the_bound_molecule_e": -0.01, "binding_energy_eV": {"r²SCAN+rVV10": -0.58, "rev-vdW-DF2": -0.55, "optB88-vdW": -0.84, "spread": "0.29 eV (50%)"}, "vibrations": "estimated", "desorption": {"log10_prefactor_per_second_at_250_C": 17.6, "log10_rate_constant_per_second": {"r²SCAN+rVV10": [11.9, 13.0, "at once"], "rev-vdW-DF2": [12.3, "at once", "at once"], "optB88-vdW": [8.9, 10.6, 11.7], "spread": [3.4, null, null]}}}, "notes_on_the_results": {"doubts": ["The search met a form of the layer that lies 0.54 eV below the one that it was given, and its energies count from that."]}}, "SiO₂": {"whole_molecule": {"held_by": "no bond or hydrogen bond, going by distances", "shortest_distances_Å": {"its C to an inhibitor's H": 2.64}, "height_of_its_Ru_above_the_undisturbed_layer's_highest_heavy_atom_Å": 1.2, "bader_charge_of_the_bound_molecule_e": 0.0, "binding_energy_eV": {"r²SCAN+rVV10": -0.56, "rev-vdW-DF2": -0.52, "optB88-vdW": -0.76, "HSE06-D3(BJ)": -0.54, "ωB97M-V": -0.62, "spread": "0.24 eV (43%)"}, "vibrations": "estimated", "desorption": {"log10_rate_constant_per_second": {"r²SCAN+rVV10": [12.2, "at once", "at once"], "rev-vdW-DF2": [12.7, "at once", "at once"], "optB88-vdW": [9.8, 11.3, 12.3], "HSE06-D3(BJ)": [12.4, "at once", "at once"], "ωB97M-V": [11.5, 12.6, "at once"], "spread": [2.9, null, null]}}}, "other_reactions": [{"equation": "O–H* + Ru(tmm)(CO)₃ → O–Ru(CO)₃(tmm·H)*", "doubts": ["Some of these results are doubtful; see the notes after them."], "r²SCAN+rVV10": {"reaction_energy_eV": 0.82}, "notes_on_the_results": {"doubts": ["At 250 °C its product mostly falls back.", "Its saddle wasn't followed down to the reactants and the products.", "The search met a form of the layer that lies 0.26 eV below the one that it was given, and its energies count from that."]}}], "notes_on_the_results": {"doubts": ["The search met a form of the layer that lies 0.26 eV below the one that it was given, and its energies count from that."]}}}, "comparison": {"about": "These are calculated steps on ideal slabs, and no forecast of whether or where a film grows, even where the methods agree. A rule that we built on such steps called 22 of 50 published cases of selective deposition rightly (44%), where always saying “no selectivity” gets 25. What follows comes from the same states as the rates above. The precursor's uptake is how often an empty site gains it for at least a second. Where the bound molecule stays that long, every collision is assumed to count, less any that a calculated saddle before that state turns back. Otherwise it's the collisions times the chance of its likeliest reaction that leaves its central atom there. It has a range where a product can fall back or carry that atom off, or where the whole molecule, if it ignored its neighbours, would fill most sites but leaves within a second, as the further step that uses that state up takes a second or no time. Where r²SCAN+rVV10 has a by-product leave within that second, its calculated exit is the further step, and gives no range. By our own criterion the inhibitor stays where a lone molecule takes the layer's form within 100 s at 100 Pa, and then can't return to the gas within a second. A form that loses an H to a metal, or an acidic one to a bare metallic nitride's N or a metal's adsorbed O (whose hop to the metal is assumed), stays instead unless it's over 0.2 eV uphill in free energy, with that H adsorbed or gone as H₂ at 0.1 Pa, and always where we lack the H's energy. The layer is then taken to be complete, unless heat removes one of its molecules, or takes one over the top of a scission on a metal (other than a β hydrogen's), within a second, which may only thin it, and the precursor then has no rate. Nor has it where a form that wouldn't last crosses such a top, or loses one of two fragments other than H, sooner than it returns to the gas. Otherwise, where no form stays the surface is taken to be clean, though a few molecules may still break there, and where only another form does, whose layer wasn't calculated, the precursor has no rate. A layer is full by our own cut-off on what a further molecule gains, and a missing molecule's site is as it was before the inhibitor came. Further bonds, cross-links and reactions of a molecule's leftover ligands are left out, and only a few sorts of loss were searched. A form that has given off a by-product is assumed not to return, though on a hydroxylated oxide it might, by taking a neighbouring OH's proton.", "the_inhibitor's_fate": {"Ru(0001)": {"note": "These leave out a possible way of decomposing, which wasn't searched.", "r²SCAN+rVV10": ["stays", "stays", "thins or decomposes"], "rev-vdW-DF2": ["stays", "thins or decomposes", "thins or decomposes"], "optB88-vdW": ["stays", "thins or decomposes", "thins or decomposes"]}, "SiO₂": {"note": "These leave out its decomposition, which has no calculated rate.", "r²SCAN+rVV10": ["stays", "stays", "stays"], "rev-vdW-DF2": ["stays", "stays", "stays"], "optB88-vdW": ["stays", "stays", "stays"], "ωB97M-V": ["stays", "stays", "stays"]}}, "log10_of_the_precursor's_uptake_on_Ru(0001)_over_that_on_SiO₂": {"without the inhibitor": {"r²SCAN+rVV10": [7.6, 8.0, "7.0 to 9.6"], "rev-vdW-DF2": [8.5, "7.9 to 9.6", "7.5 to 11.0"], "optB88-vdW": [4.5, "4.7 to 6.4", "4.8 to 8.3"], "spread": [4.0, 3.3, 2.7]}}, "at_250_C": {"the inhibitor": "By r²SCAN+rVV10, on Ru(0001) the inhibitor stays, and on SiO₂ it stays. On Ru(0001) heat breaks up a better-held molecule of the layer in very roughly 10^1 s (3 PC₈H₁₈O₃* → P₂C₁₆H₃₅O₅* + PC₈H₁₇O₃* + H₂O*, +0.8 eV), though its fragments may rejoin. What that leaves can differ from the calculated gap. On Ru(0001) the layer may decompose far sooner than calculated, by a scission that wasn't searched. On SiO₂ no rate is given for the layer's loss by heat. By rev-vdW-DF2 and optB88-vdW, on Ru(0001) it thins or decomposes. The film's own surface is like Ru(0001), so in this model further doses of the inhibitor would fare on the film as they do there.", "without the inhibitor": "By r²SCAN+rVV10, on Ru(0001) the precursor binds by 4.2 eV and stays, and is assumed to be taken up at every collision, which is an upper limit, as any barrier on its way in is left out. On Ru(0001) its bound state already has a bond far longer than in the gas, and so is partly reacted. On SiO₂ the precursor is taken up by reacting (O–H* + Ru(tmm)(CO)₃ → O–Ru(CO)₃(tmm·H)*), at about 10^-4 s⁻¹. Its calculated uptake is at least tenfold faster on Ru(0001) by all 3 methods."}}, "run_times": {"about": "Measured hours of all the calculations that this pair draws on, most of which other records share. A card is a GPU.", "programs": ["dft", "dft", "PET-MAD-S 1.6.0", "dft-python", "simple-dftd3 1.7"], "r²SCAN+rVV10": {"core_hours": 5441.99}, "rev-vdW-DF2": {"core_hours": 591.08}, "optB88-vdW": {"core_hours": 575.29}, "HSE06-D3(BJ)": {"core_hours": 140.16, "card_hours": 0.06}, "ωB97M-V": {"core_hours": 570.24, "card_hours": 0.14}, "searches, and other runs": {"core_hours": 2302.46, "card_hours": 0.39}}}